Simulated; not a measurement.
{"step": "Si3H8* → SiH3SiH2SiH2* + H*", "covered_by": "CO*, 4 in the cell, or 3.4 a nm²", "face": "CoSi(100)", "about": "Part of a network of reactions for the thermal atomic layer deposition of CoSi on itself. The slab was cut from the crystal at rev-vdW-DF2's lattice (a = 4.419 Å), and is 7.5 Å thick, with its lowest 50% of atoms held and Co and Si outermost. In rev-vdW-DF2 it had the lowest surface energy, by only 1 to 3%, of 29 endings of 6 low-index faces that aren't polar, each in its smallest cell, at chemical potentials midway between those of the film's equilibria with its two neighbouring solids. In rev-vdW-DF2's tests of this slab with Cl, CO and an adatom, a finer k-mesh than the energies' moved an energy of adsorption by up to 0.008 eV (0.5%), a wider cell (where the site was the same) by 0.005 eV (0.3%), and more held layers by 0.01 eV (0.7%), where the percentages are of those energies' mean size. The clean slab has no moment in rev-vdW-DF2, but r²SCAN+rVV10 has a magnetic state that is 20 meV an atom lower, which isn't used.", "method": "Plane-wave PAW DFT in our DFT code. rev-vdW-DF2 made the structures and vibrations, from starts that learned potentials proposed, and r²SCAN+rVV10, optB88-vdW and RPBE are single points on those structures. optB88-vdW is close kin to rev-vdW-DF2, so their agreement shows little. RPBE has no dispersion, so it binds large fragments too weakly, to the slab and to each other. A star marks what is adsorbed. Energies are electronic, with no zero-point energy unless they say so. PET-MAD ran with D3 dispersion. The slab is Co48Si48, with its lowest 48 atoms held, in a cell of 1.17 nm² by 25 Å, with a dipole correction. Its k-mesh is 2×2 shifted for structures and 3×3 for energies, which are extrapolated from a Gaussian smearing of 0.2 eV. Each energy had a search for lower electronic states. rev-vdW-DF2's also tested for a magnet, and the other methods have spin only where it found one. In a bond or a structure the slab's atoms are marked (s) and the layer's (l), and z is from the slab's highest atom under the layer alone. Atoms count as bonded within 1.22 times the sum of their covalent radii plus 0.1 Å, and hollows of different stacking aren't told apart. Wavenumbers are with the slab held still, so by the reduced mass the stretch of a bond to one of its atoms is too low, by up to about half where that atom is much the lighter. The layer is held still too, so the stretch of a heavy atom's bond to one of its light atoms can be several times too low. The layer's copies are spectators, and whatever the equation names is added to them. Every structure has that same count, which stay whole on the slab but are arranged anew, and its energy is taken against the layer alone, as its own search arranged it, which needn't be the lowest way. What is added can squeeze the spectators into the rest of a small cell, which can cost more than on a wide face at this coverage. Only a metal atom that is added, bare or in a complex, may bond to spectators, and not if one of its ligands is their like. Any other bond to one counts as another species, and so as another step. Whether such a layer would form, or last at a process's temperature, isn't tested here. Each reactant and product is at its lowest found, in a cell of its own with the whole layer. But Si3H8* was sought by landing the free molecule, so a lower form may lie behind a barrier. A path may pass through such a form, and the values still count from the given one.", "the_layer_alone_in_rev-vdW-DF2": {"copies_by_their_bonds": {"C to 1 Co": 4}}, "search": "The learned potential PET-MAD began 18 scans and 40 guesses with the bonds half made, tried tops in 64 further arrangements of the spectators, and refined the lowest. DFT tried 3 of its lowest paths, and a lower one may exist. Moves between sites, of the spectators too, are taken to be faster than the step.", "known_errors": ["Against 15 barriers of small molecules on Ru, Rh, Ir and NiAl, derived from measurements (three are those of functionals that match molecular beams, one of them RPBE), the mean absolute error was 0.41 eV (46% of the mean size) in rev-vdW-DF2, 0.50 (55%) in r²SCAN+rVV10, 0.35 (39%) in optB88-vdW and 0.16 (18%) in RPBE. On average rev-vdW-DF2 put the 7 from the gas 0.56 eV (77%) too low, the 5 splittings on the surface 0.29 eV (31%) too low and the 3 recombinations 0.28 eV (22%) too high. In rev-vdW-DF2, 29 differences between them of over 0.2 eV (0.87 on average) were 58% off, and 86% had the right sign. So rev-vdW-DF2 missed our pass mark (0.2 eV and 25%, with differences under 50% off and 85% right in sign). RPBE met it. Trends between faces are barely tested. No measured case had a halogen, a precursor or a large ligand, or was on Mo or a silicide.", "That check is of clean faces. Among spectators only two values were checked, water's binding among O on Ru and CO's barrier to burning among O on Rh (with 0.44 of a layer, against the measured 0.5), and the mean absolute error was 0.18 eV (20% of the mean size) in rev-vdW-DF2, 0.33 (37%) in r²SCAN+rVV10, 0.18 (21%) in optB88-vdW and 0.27 (30%) in RPBE. These are too few for a pass.", "A lower arrangement may exist. A fragment that is no step's reactant has seldom had such a start.", "Of 161 random states and tops on covered faces, a search twice as long from another seed found one lower by over 0.1 eV for 29 (18%), by 1.12 eV at most, and only a higher one for 25. It found one for 1 of the 2 that had none.", "In 14 random cases with no spin in the narrower cells, VASP's r²SCAN+rVV10 gave the saddles' heights over their two ends within 0.008 eV of this program's on average (1.0% of their mean size), and 0.04 eV at worst."], "outcome": "The top is a saddle that was converged on DFT's forces, with a negative curvature along its mode. DFT relaxations from its two sides gave the structures before and after it. Those could stop at 0.05 eV/Å, so either may be a shelf and no true minimum.", "top_above_the_reactants_eV": {"covered": {"rev-vdW-DF2": 0.17, "r²SCAN+rVV10": 0.21, "optB88-vdW": 0.19, "RPBE": -0.01, "range": "0.22 eV, 152% of their mean size (0.04 eV without RPBE)"}, "clean": {"rev-vdW-DF2": 0.22, "r²SCAN+rVV10": 0.34, "optB88-vdW": 0.22, "RPBE": 0.21}}, "top_above_the_free_molecule_eV": {"covered": {"rev-vdW-DF2": -2.25, "r²SCAN+rVV10": -2.61, "optB88-vdW": -2.07, "RPBE": -0.95, "range": "1.66 eV, 84% of their mean size (0.54 eV without RPBE)", "signs": "agree"}, "clean": {"rev-vdW-DF2": -3.25, "r²SCAN+rVV10": -3.67, "optB88-vdW": -2.94, "RPBE": -1.89}}, "top_above_the_products_eV": {"covered": {"rev-vdW-DF2": 0.89, "r²SCAN+rVV10": 1.02, "optB88-vdW": 0.75, "RPBE": 0.58, "range": "0.44 eV, 54% of their mean size (0.27 eV without RPBE)"}}, "rise_of_the_top_from_the_clean_face_eV": {"rev-vdW-DF2": 1.0, "r²SCAN+rVV10": 1.05, "optB88-vdW": 0.87, "RPBE": 0.94, "range": "0.18 eV, 19% of their mean size (0.18 eV without RPBE)", "signs": "agree"}, "entrance": "PET-MAD pressed the molecule through the layer onto the slab and lifted it off in several ways, and DFT relaxed only the highest point of the lowest one or two, with the height of its centre held and springs that keep its bonds from stretching far, which can raise it. A point whose layer then moved by over 0.8 Å is passed over, so the easiest way in may be lower. It lay 4.1 Å from the slab, and at -0.21 eV against the free molecule in rev-vdW-DF2. So no clear barrier over the gas was seen, but the potential may hide one further in.", "rates": {"about": "By transition-state theory, at kT/h over the highest in free energy of the top and the two sides, with no tunnelling, diffusion or count of equivalent paths. Where two fragments meet, a constant is per site, and is to be multiplied by both coverages. The adsorbate's atoms vibrate harmonically on a rigid slab, with imaginary modes and those under 50 cm⁻¹ raised to that, which understates the entropy of what is loosely bound. They leave out the layer's own vibrations and the entropy of its arrangements.", "°C": [200, 300, 400], "forward": {"rev-vdW-DF2_zero_point_change_to_the_top_eV": -0.05, "rev-vdW-DF2_prefactor_over_the_top_at_300_°C_per_s": "4.1e+13", "log10_rate_constant_per_s": {"rev-vdW-DF2": [12.2, 12.5, 12.7], "r²SCAN+rVV10": [11.7, 12.1, 12.4], "optB88-vdW": [12.0, 12.4, 12.6], "RPBE": [13.0, 13.1, 13.1], "range": [1.3, 1.0, 0.7], "range_without_RPBE": [0.5, 0.4, 0.3]}}, "backward": {"rev-vdW-DF2_zero_point_change_to_the_top_eV": -0.06, "rev-vdW-DF2_prefactor_over_the_top_at_300_°C_per_s": "1.1e+14", "log10_rate_constant_per_s": {"rev-vdW-DF2": [5.1, 6.8, 7.9], "r²SCAN+rVV10": [3.6, 5.5, 6.9], "optB88-vdW": [6.6, 8.0, 9.0], "RPBE": [7.3, 8.5, 9.3], "range": [3.7, 3.0, 2.4], "range_without_RPBE": [3.0, 2.5, 2.1]}}, "from_the_gas": {"about": "Of an ideal gas that is trapped at every collision, and then either leaves or takes this step, on 15 sites a nm². It assumes a free way to where the path begins, which may be a ready hole in the layer, so the real chance may be orders of magnitude lower.", "collisions_per_site_and_s_at_10_Pa": [8400.0, 7600.0, 7000.0], "log10_chance_per_collision_if_the_way_in_is_free": {"rev-vdW-DF2": [0.0, 0.0, 0.0], "r²SCAN+rVV10": [0.0, 0.0, 0.0], "optB88-vdW": [0.0, 0.0, 0.0], "RPBE": [0.0, 0.0, 0.0], "range": [0.0, 0.0, 0.0], "range_without_RPBE": [0.0, 0.0, 0.0]}}}, "in_rev-vdW-DF2": {"apart": {"Si3H8*": "Si to 1 Co; H to 1 Co (×2); Si to 1 Co and 1 Si; H to 1 Si", "H*": "H to 1 Co and 1 Si", "SiH3SiH2SiH2*": "Si to 2 Co and 2 Si; Si to 1 Co and 1 Si (×2); H to 1 Co"}, "along_the_path": {"before": {"eV_against_the_top_on_the_structures_mesh": -0.16, "parting_Si8–H11_Å": 1.79, "bonded": "Si to 1 Co and 1 Si (×2); H to 1 Co (×2)"}, "top": {"eV_against_the_top_on_the_structures_mesh": 0.0, "parting_Si8–H11_Å": 2.6, "bonded": "Si to 1 Co and 1 Si (×2); H to 1 Co (×2)"}, "after": {"eV_against_the_top_on_the_structures_mesh": -0.01, "parting_Si8–H11_Å": 2.79, "bonded": "Si to 1 Co and 1 Si (×2); H to 1 Co; H to 2 Co"}}, "at_the_top": {"bonds_to_the_slab_Å": {"Si5–Co(s)": [2.32], "Si5–Si(s)": [2.46], "H7–Co(s)": [1.53], "Si8–Co(s)": [2.24], "Si8–Si(s)": [2.52], "H11–Co(s)": [1.55]}, "own_bonds_Å": {"Si1–H2": 1.49, "Si1–H3": 1.49, "Si1–H4": 1.49, "Si1–Si5": 2.35, "Si5–H6": 1.5, "Si5–H7": 1.79, "Si5–Si8": 2.65, "Si8–H9": 1.5, "Si8–H10": 1.5}, "bader_charge_e": 0.02, "bader_charges_e": {"Si1": 2.06, "Si5": 0.82, "Si8": 1.45}, "work_function_eV": {"the_layer_alone": 5.53, "with_it": 5.25}, "wavenumbers_cm-1": "358i 54 71 103 121 155 171 228 261 308 385 401 429 445 475 512 551 567 654 703 837 903 911 915 919 1692 1787 2082 2109 2143 2145 2159 2178", "to_the_nearest_spectators_Å": ["H9–C(l) 2.84", "Si1–O(l) 3.51", "H6–C(l) 3.70"], "structure_Å": "Si1 0.00 0.00 3.75; H2 0.38 0.93 4.85; H3 -0.02 -1.40 4.25; H4 -1.34 0.39 3.22; Si5 1.58 0.30 2.03; H6 2.79 1.03 2.51; H7 0.85 1.79 1.37; Si8 3.16 -1.83 1.97; H9 2.33 -2.91 2.59; H10 3.97 -1.18 3.05; H11 5.42 -1.85 0.68; Si(s) 1.88 -1.00 -0.04; Co(s) 0.87 1.15 -0.02; Co(s) 4.07 -2.06 -0.07; C(l) 0.91 -5.23 1.77; O(l) -2.51 -2.30 2.91; C(l) 4.12 4.40 1.75"}}, "notes": ["The clean face's top is no saddle."], "doubts": ["Some of these results are doubtful; see the notes after them."], "notes_on_the_results": {"doubts": ["On PET-MAD 16 of 56 starts of Si3H8* broke up, so it may split where it reaches the slab, as most of those starts put it in a ready hole in the layer. Its state is only the lowest that stayed whole.", "In rev-vdW-DF2 2 of 4 starts of Si3H8* on the clean face didn't stay as they were. The lowest of those became SiH3SiH2SiH2* + H*, 0.19 eV above the given state, which may be short-lived.", "On PET-MAD 58 of 112 starts of Si3H8* on the clean face broke up, so it may split as it lands. Its state is only the lowest that stayed whole.", "In rev-vdW-DF2 1 of 3 starts of SiH3SiH2SiH2* on the clean face didn't stay as they were. The lowest of those became SiH3SiHSiH2* + H*, 0.14 eV above the given state, which may be short-lived."]}, "run_times": ["a search for a fragment's layers with the learned potential PET-MAD (132 atoms): 5,881 s on 16 vCPUs (AMD EPYC).", "anneals by molecular dynamics, and relaxations with a learned potential, and not DFT (104 atoms): 109 s on one shared H100.", "relaxations with a learned potential, and not DFT (104 atoms): 1 s on one shared H100.", "rev-vdW-DF2 relaxation of a slab in our DFT code, 4 runs (104 atoms): 105 to 282 s each on 16 vCPUs (AMD EPYC).", "rev-vdW-DF2 single point on a slab in our DFT code, with a search for lower electronic states, 3 runs (104 to 115 atoms): 33 to 1,029 s each on 16 vCPUs (AMD EPYC, Intel Xeon).", "a search for a fragment's poses with the learned potential PET-MAD (107 atoms): 1,563 s on 16 vCPUs (AMD EPYC).", "a search for a step's saddles with the learned potential PET-MAD, 2 runs (107 to 115 atoms): 1,410 to 2,115 s each on 16 vCPUs (AMD EPYC).", "a search for a fragment's poses among spectators with the learned potential PET-MAD (115 atoms): 1,615 s on 16 vCPUs (Intel Xeon).", "rev-vdW-DF2 search for a saddle and its ends in our DFT code, with the learned potential PET-MAD choosing the steps (115 atoms): 998 s on 16 vCPUs (Intel Xeon).", "r²SCAN+rVV10 single point on a slab in our DFT code, with a search for lower electronic states, 2 runs (104 to 115 atoms): 144 to 232 s each on 16 vCPUs (AMD EPYC).", "optB88-vdW single point on a slab in our DFT code, with a search for lower electronic states, 2 runs (104 to 115 atoms): 92 to 113 s each on 16 vCPUs (AMD EPYC, Intel Xeon).", "RPBE single point on a slab in our DFT code, with a search for lower electronic states, 2 runs (104 to 115 atoms): 55 to 71 s each on 16 vCPUs (AMD EPYC).", "rev-vdW-DF2 force constants of an adsorbate by finite differences in our DFT code, 2 runs (115 atoms): 1,256 to 1,436 s each on 16 vCPUs (Intel Xeon)."]}